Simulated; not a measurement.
{"formula": "Zr5Ti7O24", "space_group": "Pc", "property": "point defect", "of": {"defect": "O vacancy", "site": ["O", "2a", 0.0565, 0.34, 0.328]}, "method": {"name": "r²SCAN supercell at one k-point, searched from several starting structures in PBEsol, corrected for its size, and set against HSE06's band edges", "program": "VASP 6.6.1, with our DFT code for the band edges and the permittivity, and pydefect 0.10.1 for the correction", "known_error": "Seven anion vacancies' levels were 0.6 eV from measured ones on average; formation energies were 0.5 eV off for Schottky and Frenkel pairs, nearly all in halides, and a like calculation of neutral oxygen vacancies was 0.8 eV off."}, "notes": ["The remaining notes are on the crystal's structure and ground state.", "In a wide-gap oxide of Ti, V, Nb, Ta, Mo or W, the gap in r²SCAN is typically 0 to 15% below the measured edge of absorption, by our tests."], "caution": "Some of these results are doubtful; see the notes after them.", "values": {"host_band_gap_eV": 4.84, "stable_charges": [2, 1, 0], "further_charges_may_be_stable": true, "transition_levels": [{"charges": "+2/+1", "above_valence_band_eV": 3.61, "below_conduction_band_eV": 1.23}, {"charges": "+1/0", "above_valence_band_eV": 3.75, "below_conduction_band_eV": 1.08}], "formation_energy_with_fermi_level_at_valence_band_top_eV": {"+2": -5.65, "+1": -2.04, "0": 1.71}, "formation_energy_with_fermi_level_in_mid_gap_eV": -0.82, "growth_for_these_energies": {"favours_the_defect": "most", "chemical_potentials_from_elements_at_0_K_eV": {"O": -4.0}, "in_equilibrium_with": ["the phases into which the crystal would decompose, in its place", "solid TiO₂ from the Materials Project", "solid Ti₅O₉"]}, "opposite_growth": {"chemical_potentials_from_elements_at_0_K_eV": {"O": -1.1}, "in_equilibrium_with": ["the phases into which the crystal would decompose, in its place", "O₂ gas at 1000 K and 1 bar"], "adds_to_formation_energy_eV": 2.9}, "unpaired_electrons": {"+2": 0, "+1": 1, "0": 0}, "capture_of_a_carrier": {"charge_before": 1, "captures": "hole", "zero_phonon_line_eV": 3.61, "relaxation_energy_eV": 0.91, "mean_phonon_energy_meV": 67, "huang_rhys_factor": 13.5, "classical_barrier_to_nonradiative_capture_eV": 2.02, "emission_peak_if_radiative_eV": 2.7, "emission_width_at_300_K_eV": 0.63}}, "structure": {"cell": {"a": 5.352, "b": 14.392, "c": 11.375, "beta": 118.16}, "sites": [["Zr", "2a", 0, 0.0793, 0], ["Zr", "2a", -0.0001, 0.2516, 0.466], ["Zr", "2a", 0.2874, 0.2568, 0.2207], ["Zr", "2a", 0.4994, 0.2549, 0.9707], ["Zr", "2a", 0.7786, 0.251, 0.7159], ["Ti", "2a", 0.2982, 0.4179, 0.6835], ["Ti", "2a", 0.3534, 0.0835, 0.7489], ["Ti", "2a", 0.4155, 0.4204, 0.4347], ["Ti", "2a", 0.4724, 0.0847, 0.4928], ["Ti", "2a", 0.8022, 0.4223, 0.1843], ["Ti", "2a", 0.8403, 0.0845, 0.2418], ["Ti", "2a", 0.9175, 0.419, 0.9337], ["O", "2a", 0.0141, 0.3302, 0.6259], ["O", "2a", 0.0565, 0.34, 0.328], ["O", "2a", 0.072, 0.0065, 0.1698], ["O", "2a", 0.0834, 0.3317, 0.8738], ["O", "2a", 0.0777, 0.0225, 0.4038], ["O", "2a", 0.1894, 0.4887, 0.5177], ["O", "2a", 0.1939, 0.1678, 0.8156], ["O", "2a", 0.198, 0.4902, 0.2686], ["O", "2a", 0.2263, 0.1692, 0.3536], ["O", "2a", 0.2847, 0.1814, 0.065], ["O", "2a", 0.3235, 0.1621, 0.6029], ["O", "2a", 0.4477, 0.3372, 0.5779], ["O", "2a", 0.5115, 0.3382, 0.1253], ["O", "2a", 0.5539, 0.3383, 0.8287], ["O", "2a", 0.5504, 0.0024, 0.6509], ["O", "2a", 0.5774, 0.0079, 0.909], ["O", "2a", 0.5922, 0.3347, 0.3775], ["O", "2a", 0.6928, 0.4904, 0.0182], ["O", "2a", 0.6956, 0.4869, 0.7674], ["O", "2a", 0.6945, 0.1738, 0.3105], ["O", "2a", 0.7139, 0.1636, 0.8478], ["O", "2a", 0.7669, 0.1699, 0.5606], ["O", "2a", 0.8276, 0.1657, 0.1039], ["O", "2a", 0.9457, 0.339, 0.0776]], "relaxed_in": "r²SCAN", "starting_structure": "a calculated one from the Materials Project"}, "ground_state": {"method": "r²SCAN", "program": "our DFT code", "energy_above_hull_meV_per_atom": 13, "magnetic_order": "none"}, "notes_on_the_results": {"notes": ["Charges from +2 to 0 were calculated, in a supercell of 144 atoms whose images lie 10.7 Å apart. There, at one mean-value k-point, away from Γ, VASP relaxed eight defect structures with PBEsol, and then, with r²SCAN, the best at each charge that the defect held. A relaxation stops, often at its first step in the second functional, once it is predicted to gain under 4 meV more in the first or 8 meV in the second, and that gain is counted. One that runs out of steps may have up to 50 meV left. The size correction (after Kumagai and Oba) uses a static permittivity of 22 to 65 by axis. Of three sites it is on the one that is lowest at a charge of +2, by 0.03 and 0.36 eV in PBEsol. Its other charges were started only there, and on another site its levels may differ. Of the 24 sites that O has, only three were calculated.", "Aligned by the mean electrostatic potential, HSE06's valence-band top lies 0.68 eV below r²SCAN's, and its conduction-band bottom 0.60 eV above r²SCAN's, whose gap is 3.55 eV with the supercell's settings. Unless it is said below, a deep level stays put while those edges move, so its depth changes by that edge's shift.", "At a charge of +2, its 2 nearest Ti (at first 1.96 to 2.07 Å away) move about 0.2 Å outwards, and its nearest Zr (at first 2.15 Å away) moves about 0.25 Å outwards. At a charge of +1, with one unpaired electron and 58% of the atoms' spin on two Ti, its 2 nearest Ti (at first 1.96 to 2.07 Å away) move about 0.1 Å outwards, and its nearest Zr (at first 2.15 Å away) moves about 0.15 Å outwards. At a charge of 0, its 2 nearest Ti (at first 1.96 to 2.07 Å away) move by under 0.05 Å on average, and its nearest Zr (at first 2.15 Å away) moves about 0.05 Å outwards.", "These energies put the crystal 13 meV per atom above its competing phases of other formulas, which is within the functional's error, so it is taken as level with them, which narrows the chemical potentials' range or fixes them.", "At a charge of +1 the defect can capture a hole from the valence-band top, which frees 3.61 eV. The atoms then move, by 2.1 amu^½ Å in mass-weighted distance, and give 0.91 eV to phonons, so the emission peaks at 2.70 eV. Of that relaxation, 0.24 eV is the correction for the cell's size, mostly for the ions' polarisation beyond it. The motion and its forces are only those within the cell. By the forces that set off that motion, the phonons' mean energy is 67 meV, and so the Huang–Rhys factor is 14. That makes the band 0.58 eV wide at half its height in the cold, and 0.63 eV at 300 K. The two states' parabolas cross 2.0 eV up, which is the classical barrier to capture without light. Any error in HSE06's gap passes into these energies. Stiff modes rule the phonons' mean energy, so the Huang–Rhys factor is a lower bound. The hole is taken from its band's edge, though by this method it first traps itself in this crystal, by 0.58 eV, which would lower the zero-phonon line by as much. In our tests in GaN, this method's emission peaks were 0.15 to 0.9 eV too low.", "No run was made at a negative charge, since the search stops where PBEsol shows no level of the defect's own for more electrons, so such a state isn't ruled out.", "A separate search, for the crystal's doping limits, found this defect lower, with a formation energy at the valence-band top of −6.47 eV at a charge of +3, though perhaps on another site. So a stable charge or a level may be missing or wrong here.", "O₂ is taken as no richer than at 1000 K and 1 bar, and all else is at 0 K. With the Fermi level less than 2.83 eV above the valence-band top its energy is below zero, so it would form until it had pushed the Fermi level back.", "The charge +1 is stable by only 0.07 eV, which is within this method's error, so it may not be stable at all. In such a compound of Ti, HSE06's gap may be too wide as well as too narrow, and the levels' depths err with it. The edges' error also passes into the formation energies of charged states, and of those with a shallow or localised carrier."]}, "run_times": {"this_property": ["Our DFT code, r²SCAN single point (72 atoms, 20 k-points): 83 s on 4 vCPUs (Intel Xeon 6975P-C).", "Our DFT code, HSE06 single point with band energies (72 atoms, 8 k-points, bands at 3 k-points): 11 min on 32 vCPUs (Intel Xeon).", "Our DFT code, r²SCAN single point with band energies (72 atoms, 24 k-points, bands at 4 k-points): 99 s on 4 vCPUs (AMD EPYC 9R45).", "Our DFT code, r²SCAN DFPT Γ-point phonons, permittivity and Born charges with their ground state (72 atoms, 20 k-points, further k-points of its own for the field's response): 17 min on 16 vCPUs (AMD EPYC).", "pydefect, finite-size charge corrections, 10 runs: 2 to 4 s each on 4 vCPUs, summing to 25 s.", "Its runs, timed or not, include those on the perfect crystal, and any on an element, but not those behind its hull of competing phases."]}}